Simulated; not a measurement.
{"formula": "MgGaSn4", "space_group": "P2_1/c", "property": "Mössbauer parameters", "of": {"nucleus": "119Sn"}, "method": {"name": "r²SCAN", "program": "dft", "known_error": "In our tests its isomer shifts missed 27 measured ones by 0.12 mm/s on average, and its splittings were typically a quarter off, and too large for tin(II)."}, "notes": ["The parameters are for atoms at rest. Velocities are for the γ ray of 23.87 keV. The splitting has the sign of eQVzz, for the excited level's tabulated quadrupole moment Q of −132 mb (Stone, IAEA, INDC(NDS)-0833, 2021). A site's number counts its element's sites in the structure's order.", "The isomer shift is against CaSnO₃ or SnO₂, from the density at the nucleus by a straight line that is fitted to the measured shifts of 27 sites. How well it ranks similar crystals hasn't been tested.", "Spin–orbit coupling is left out, which can move the gradients at and beside Sn. In our tests it moved some heavy elements' by next to nothing, and Bi's in Bi₂Se₃ by over half.", "The remaining notes are on the crystal's structure and ground state.", "r²SCAN puts grey tin, the reference for Sn, about 0.1 eV per atom too far below white tin, the metal (against the real difference in Mehl et al., arXiv:2010.07168). So a metal's formation energy can be about 0.1 eV too high for each Sn atom, as our fit to measured intermetallics also finds, with a wide scatter. That changes its energy above the hull only where elemental Sn is a competing phase."], "caution": "The crystal's structure or ground state is in some doubt; see the notes after the results.", "structure": {"cell": {"a": 6.497, "b": 8.579, "c": 5.879, "beta": 112.27}, "sites": [["Mg", "2a", 0, 0, 0], ["Ga", "2b", 0.5, 0, 0], ["Sn", "4e", 0.1106, 0.1555, 0.578], ["Sn", "4e", 0.4011, 0.6642, -0.1228]], "relaxed_in": "r²SCAN", "starting_structure": "a calculated one from the Alexandria database"}, "values": {"sites": {"Sn1": {"isomer_shift_mm_per_s": 2.62, "quadrupole_splitting_mm_per_s": 0.69, "Vzz_1e21_V_per_m2": -8.1, "asymmetry": 0.45, "Vzz_axis": "at 35° to its shortest bond (to Sn)"}, "Sn2": {"isomer_shift_mm_per_s": 2.69, "quadrupole_splitting_mm_per_s": 0.8, "Vzz_1e21_V_per_m2": -9.17, "asymmetry": 0.6, "Vzz_axis": "at 58° to its shortest bond (to Ga)"}}, "mean_isomer_shift_mm_per_s": 2.65}, "ground_state": {"method": "r²SCAN", "program": "dft", "energy_above_hull_meV_per_atom": 207, "magnetic_order": "none"}, "notes_on_the_results": {"notes": ["By Löwdin's projections, Sn1's valence shell holds 1.65 s and 2.64 p electrons, of which the p orbital along the axis of Vzz holds 0.98 electrons, and the two across it 0.83 each on average; Sn2's valence shell holds 1.60 s and 2.45 p electrons, of which the p orbital along the axis of Vzz holds 0.92 electrons, and the two across it 0.77 each on average. These counts move charge from anions to cations, so they compare only between sites with like neighbours, and to about 0.03 electron. In our tests an imbalance of under 0.2 electron followed the gradient poorly. In a few test crystals an s electron was worth about +3.6 mm/s of shift, and a p electron −0.4.", "The remaining notes are on the crystal's structure and ground state.", "The crystal's relaxation moved far from the starting structure."]}, "run_times": {"this_property": ["r²SCAN single point with electric field gradients, 2 runs (12 atoms): 12 s (294 k-points) and 18 s (648 k-points) on 16 vCPUs (AMD EPYC).", "r²SCAN single point (12 atoms, 294 k-points): 18 s on 16 vCPUs (AMD EPYC).", "Together these used 13 vCPU-minutes."]}}